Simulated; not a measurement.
{"material": "amorphous C₆₄H₂₆B₁₀ at 2.076 g/cm³", "family": "covalent amorphous films", "design": {"base": "C", "second": "H", "second_percent": 26, "third": "B", "third_percent": 10, "fourth": null, "fourth_percent": 0, "packing": 75}, "nominal_atomic_percent": {"B": 10.0, "C": 64.0, "H": 26.0}, "method": "One cell of this glass, which learned potentials quenched from the melt and DFT then relaxed. One cell's values scatter about the glass's. Springs hindered gas molecules from forming while it was hot, and where there is Si they also hinder any O from bonding to C or H. The density is an input. So fast a quench leaves far more dangling bonds than a real film has, and the composition may really crystallise or unmix. VASP then calculated the cells in r²SCAN+rVV10 at one k-point, without spin. A learned potential proposes how the ions follow a strain or a field, and directions in which it slides are pinned. That can leave one cell's modulus a fifth too high. The moduli are Voigt's averages, an upper bound. Neighbours are counted within 0.4 Å of the sum of their covalent radii but not across four-membered rings, and their means are over the atoms other than hydrogen. The mean bond length averages each kind of bond's median, and leaves out bonds to hydrogen. The formation energy is from the elements' crystals and molecules, with no correction. The electrons' responses are plain r²SCAN's. The spectrum is of independent electrons on a finer mesh, with the empty bands raised by HSE06's shift. The index is at 633 nm, from ε∞ in a finite field, with that spectrum's dispersion.", "check_against_measurements": {"summary": "Against measurements on deposited films, at their measured densities, this method's mean error, and its root-mean-square error in a change, were: Young's modulus 15% high and 31% (9 cases, and 4 with no value); index 31% high and 76% (10 cases, and 7 with no value); dielectric constant κ 4% low and 23% (13 cases, and 1 with no value). Over amorphous materials of all sorts, they were 1% high and 2% for 50 bond lengths, and 1% high and 13% for 53 coordination numbers. The index did no better than predicting no change. No formation energy or thermal conductivity was compared.", "properties": {"Young's modulus": {"bar": "missed, with an error in a change of 31%, against a bar of 22% and 143% for predicting no change", "least_change_taken_as_resolved": "37%"}, "dielectric constant κ": {"bar": "missed, with an error in a change of 23%, against a bar of 15% and 40% for predicting no change", "least_change_taken_as_resolved": "27%"}, "mean bond length": {"bar": "missed, with an error in a change of 2.7% among films, against a bar of 2% and 22% for predicting no change", "least_change_taken_as_resolved": "4%"}, "mean coordination number": {"bar": "missed, with an error in a change of 13% (15% among films), against a bar of 10% and 69% for predicting no change", "least_change_taken_as_resolved": "17%"}}, "failed": {"refractive index": "an error in a change of 76%, against a bar of 3.5% and 18% for predicting no change"}}, "atoms_in_the_cell": {"B": 12, "C": 78, "H": 32}, "density_g_per_cm3": 2.076, "youngs_modulus_gpa": 199.728, "mean_coordination": 3.344, "mean_bond_length_angstrom": 1.473, "formation_energy_ev_per_atom": 0.284, "pressure_gpa": 7.994, "bulk_modulus_gpa": 147.346, "shear_modulus_gpa": 78.381, "hse06_gap_between_levels_at_gamma_ev": 0.433, "failures": ["It gave no response to a field. Its gap in r²SCAN is under 0.25 eV, which is too narrow for a finite field."], "structure_from_the_learned_potential": {"cubic_cell_side_angstrom": 9.579, "positions_angstrom": {"B": [[4.396, 7.853, 9.508], [6.773, 3.702, 7.204], [9.235, 3.883, 9.179], [2.575, 4.166, 0.055], [0.525, 5.588, 7.075], [0.937, 3.302, 6.615], [4.017, 6.335, 4.58], [1.802, 9.27, 3.495], [7.006, 7.323, 1.107], [9.152, 7.23, 9.311], [0.728, 4.894, 2.865], [6.216, 2.623, 2.578]], "C": [[8.652, 1.973, 2.681], [2.975, 4.106, 3.497], [8.32, 6.681, 6.74], [9.009, 6.269, 8.089], [7.884, 9.092, 5.983], [4.035, 8.654, 2.883], [0.095, 1.308, 3.316], [6.548, 8.688, 8.03], [7.905, 5.628, 2.532], [9.305, 5.898, 2.181], [5.254, 5.974, 3.596], [8.304, 2.924, 0.356], [7.382, 2.021, 3.281], [5.362, 1.736, 7.947], [2.838, 6.198, 7.441], [7.661, 8.45, 2.141], [1.765, 6.334, 6.597], [7.147, 1.455, 4.567], [1.816, 1.327, 8.343], [5.999, 1.709, 5.407], [8.796, 5.063, 4.762], [4.674, 6.35, 5.947], [8.206, 4.22, 7.072], [1.643, 7.11, 5.449], [4.18, 6.477, 7.229], [4.381, 4.534, 1.7], [8.1, 0.492, 4.991], [4.178, 2.675, 7.952], [3.129, 8.63, 4.053], [6.248, 7.374, 7.842], [1.552, 8.592, 8.889], [2.426, 9.553, 8.557], [5.453, 8.876, 3.227], [2.62, 3.564, 4.737], [1.307, 3.813, 5.18], [6.429, 5.906, 4.407], [3.933, 3.466, 9.1], [5.078, 2.914, 3.522], [6.857, 9.497, 6.894], [6.08, 6.25, 5.761], [1.824, 1.939, 1.846], [2.96, 4.875, 1.358], [8.794, 5.316, 6.172], [9.03, 2.546, 1.452], [6.952, 2.705, 0.04], [0.45, 7.961, 5.355], [6.03, 1.085, 6.687], [5.762, 8.369, 0.723], [8.403, 4.958, 8.44], [9.01, 2.938, 6.84], [6.734, 5.766, 1.648], [1.96, 2.073, 7.039], [9.309, 0.446, 4.344], [0.881, 2.763, 1.188], [2.684, 7.17, 4.382], [0.389, 4.449, 4.288], [1.101, 3.648, 0.113], [0.313, 6.521, 0.938], [5.416, 5.545, 2.275], [0.074, 8.711, 9.027], [4.829, 3.573, 0.649], [6.487, 2.679, 8.292], [4.966, 0.655, 8.963], [4.915, 2.526, 4.874], [5.982, 2.861, 1.067], [1.415, 1.102, 2.85], [0.656, 9.031, 4.501], [6.204, 9.372, 9.267], [6.865, 6.709, 6.761], [6.264, 8.711, 2.034], [2.198, 4.791, 2.517], [5.042, 6.761, 8.436], [3.896, 9.2, 8.556], [7.709, 5.502, 3.922], [8.785, 7.943, 6.067], [3.663, 2.865, 5.495], [3.297, 2.558, 6.827], [4.18, 3.758, 2.96]], "H": [[2.183, 6.863, 3.455], [1.98, 7.649, 9.172], [5.869, 4.052, 6.534], [5.557, 0.347, 3.513], [1.694, 1.432, 6.187], [6.847, 5.15, 0.764], [8.382, 9.013, 1.566], [4.12, 8.923, 7.513], [9.207, 9.158, 8.141], [2.842, 1.916, 1.475], [8.832, 2.198, 7.619], [7.422, 5.076, 8.908], [3.558, 9.103, 4.943], [3.531, 7.338, 0.57], [9.463, 9.407, 0.268], [2.596, 5.854, 8.451], [5.844, 8.314, 4.078], [8.662, 2.478, 5.917], [5.258, 5.808, 8.935], [9.566, 6.628, 2.987], [0.925, 5.767, 0.449], [1.043, 7.227, 1.34], [7.736, 7.261, 0.101], [2.239, 1.947, 9.112], [3.9, 7.751, 2.296], [3.752, 9.451, 2.184], [0.764, 1.252, 8.589], [1.535, 8.572, 2.507], [1.026, 4.421, 7.463], [8.009, 8.253, 3.147], [7.038, 0.424, 0.007], [4.672, 1.136, 0.317]]}}, "structure_relaxed_by_dft": {"cubic_cell_side_angstrom": 9.579, "positions_angstrom": {"B": [[4.359, 7.851, 9.497], [6.804, 3.622, 7.102], [9.227, 3.876, 9.192], [2.591, 4.209, 0.089], [0.513, 5.626, 7.106], [0.96, 3.311, 6.641], [4.023, 6.367, 4.578], [1.796, 9.291, 3.501], [6.994, 7.346, 1.19], [9.215, 7.253, 9.315], [0.726, 4.912, 2.894], [6.202, 2.624, 2.547]], "C": [[8.628, 2.0, 2.682], [2.988, 4.159, 3.518], [8.317, 6.672, 6.748], [9.022, 6.271, 8.135], [7.844, 9.052, 5.943], [4.027, 8.655, 2.875], [0.071, 1.323, 3.324], [6.536, 8.671, 8.007], [7.928, 5.659, 2.582], [9.318, 5.925, 2.209], [5.259, 5.967, 3.62], [8.299, 2.843, 0.281], [7.351, 2.006, 3.253], [5.333, 1.684, 7.905], [2.851, 6.131, 7.406], [7.676, 8.539, 2.114], [1.764, 6.326, 6.589], [7.101, 1.409, 4.546], [1.858, 1.339, 8.403], [5.938, 1.629, 5.357], [8.807, 5.029, 4.801], [4.682, 6.376, 5.954], [8.212, 4.206, 7.116], [1.631, 7.103, 5.442], [4.188, 6.47, 7.243], [4.383, 4.563, 1.703], [8.059, 0.461, 4.965], [4.213, 2.72, 7.952], [3.124, 8.66, 4.053], [6.271, 7.346, 7.864], [1.531, 8.586, 8.88], [2.418, 9.541, 8.585], [5.458, 8.767, 3.21], [2.63, 3.59, 4.746], [1.323, 3.8, 5.2], [6.437, 5.871, 4.437], [3.941, 3.507, 9.113], [5.056, 2.887, 3.476], [6.806, 9.452, 6.847], [6.082, 6.216, 5.786], [1.83, 2.012, 1.917], [2.971, 4.967, 1.37], [8.805, 5.3, 6.214], [9.002, 2.545, 1.425], [6.913, 2.691, 9.562], [0.434, 7.932, 5.323], [5.947, 1.009, 6.633], [5.702, 8.422, 0.703], [8.393, 4.969, 8.492], [9.035, 2.904, 6.851], [6.756, 5.76, 1.707], [2.021, 2.038, 7.071], [9.283, 0.446, 4.334], [0.867, 2.83, 1.235], [2.69, 7.172, 4.377], [0.391, 4.421, 4.3], [1.105, 3.681, 0.153], [0.33, 6.575, 0.975], [5.434, 5.542, 2.302], [0.04, 8.742, 9.012], [4.825, 3.603, 0.651], [6.463, 2.637, 8.218], [4.944, 0.642, 8.952], [4.885, 2.485, 4.83], [5.987, 2.908, 1.026], [1.42, 1.138, 2.883], [0.641, 9.021, 4.472], [6.189, 9.366, 9.233], [6.872, 6.675, 6.784], [6.258, 8.695, 1.993], [2.205, 4.838, 2.531], [5.04, 6.736, 8.458], [3.882, 9.179, 8.549], [7.724, 5.48, 3.965], [8.767, 7.914, 6.047], [3.678, 2.877, 5.471], [3.332, 2.575, 6.825], [4.173, 3.786, 2.966]], "H": [[2.186, 6.912, 3.435], [1.949, 7.623, 9.136], [5.999, 3.872, 6.28], [5.632, 0.217, 3.532], [1.733, 1.389, 6.226], [6.906, 5.175, 0.808], [8.383, 9.059, 1.484], [4.103, 8.927, 7.493], [9.174, 9.173, 8.11], [2.861, 2.032, 1.572], [8.842, 2.129, 7.595], [7.39, 5.09, 8.905], [3.561, 9.143, 4.941], [3.498, 7.288, 0.55], [9.438, 9.461, 0.243], [2.613, 5.724, 8.399], [5.81, 8.169, 4.05], [8.681, 2.497, 5.902], [5.219, 5.776, 8.971], [0.027, 6.633, 3.025], [0.98, 5.84, 0.504], [1.044, 7.305, 1.38], [7.617, 7.313, 0.145], [2.341, 1.95, 9.149], [3.812, 7.772, 2.277], [3.785, 9.489, 2.203], [0.802, 1.314, 8.659], [1.525, 8.612, 2.496], [1.094, 4.39, 7.455], [8.019, 8.376, 3.127], [7.047, 0.397, 9.542], [4.65, 1.13, 0.306]]}}, "run_times": ["melt and quenches on learned NEPs in LAMMPS, and an anneal on PET-MAD-S 1.6, 6 runs (122 to 123 atoms): 4,081 to 8,553 s each on 4 vCPUs (AMD EPYC, Intel Xeon).", "r²SCAN+rVV10 relaxation in VASP, 6 runs (122 to 123 atoms): 299 to 812 s each on 16 vCPUs (AMD EPYC, Intel Xeon).", "a step, with no result, 4 runs: 35 to 68 s each on 16 vCPUs (AMD EPYC, Intel Xeon).", "r²SCAN+rVV10 elastic constants in VASP, 6 runs (122 to 123 atoms): 442 to 987 s each on 16 vCPUs (AMD EPYC, Intel Xeon).", "HSE06 levels in VASP, 4 runs (122 to 123 atoms): 49 to 76 s each on 16 vCPUs (AMD EPYC, Intel Xeon).", "r²SCAN optical spectrum in VASP, 4 runs (122 to 123 atoms): 230 to 422 s each on 16 vCPUs (AMD EPYC, Intel Xeon)."]}